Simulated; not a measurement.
{"formula": "Sr2YGaTe5", "space_group": "Cmc2_1", "property": "pair of antisites", "of": {"defect": "Sr and Y on each other's sites", "charge": 0}, "method": {"name": "r²SCAN+rVV10 supercell, relaxed in a fixed cell", "program": "dft", "known_error": "It wasn't checked against measurement; in our tests larger cells changed it by up to 0.52 eV, and may change it by more where the two atoms aren't neighbours or leave their sites."}, "notes": ["Two nearby atoms of unlike elements, from among Ga, Sr, Te and Y, were exchanged in a supercell of 90 atoms that repeats every 13.7 Å, and all atoms were relaxed in the fixed cell.", "Only the neutral defect was calculated, though in a crystal with a gap a charged one may cost less.", "An element's sites are numbered in the order in which the structure lists them.", "The values leave out spin–orbit coupling.", "The remaining notes are on the crystal's structure and ground state.", "Without spin–orbit coupling, a narrow gap in r²SCAN+rVV10 of a compound of Sb, Te, Hg or Tl can be too wide as well as too narrow.", "With spin–orbit coupling a gap in r²SCAN+rVV10 is usually too narrow, so it needn't be nearer the real one than the gap without."], "values": {"energy_to_exchange_two_nearby_atoms_eV": 0.81}, "structure": {"cell": {"a": 4.355, "b": 19.865, "c": 13.715}, "sites": [["Sr", "4a", 0, 0.1194, 0], ["Sr", "4a", 0, 0.1249, 0.3582], ["Y", "4a", 0, 0.2048, 0.6582], ["Ga", "4a", 0, 0.4404, 0.2521], ["Te", "4a", 0, 0.0438, 0.6399], ["Te", "4a", 0, 0.2937, 0.0055], ["Te", "4a", 0, 0.3134, 0.319], ["Te", "4a", 0, 0.3555, 0.6774], ["Te", "4a", 0, 0.4981, 0.9167]], "relaxed_in": "r²SCAN+rVV10", "starting_structure": "a calculated one from the Alexandria database"}, "ground_state": {"method": "r²SCAN+rVV10", "program": "dft", "energy_above_hull_meV_per_atom": 9, "magnetic_order": "none"}, "notes_on_the_results": {"notes": ["The cheapest pair that stays exchanged is Sr2–Y (4.87 Å), whose exchange takes 0.81 eV.", "The mean distance to the atoms that were nearest to each site goes from 3.36 to 3.19 Å with Y on Sr2's site (6 Te, which end at 3.09 to 3.25 Å) and from 3.08 to 3.23 Å with Sr on Y's site (6 Te).", "The crystal's gap in r²SCAN+rVV10 is 0.86 eV, and the swap leaves no level deep in it, and no free electrons or holes.", "A learned potential (PET-OMat) gave DFT its first guesses, and found no other low minimum by pushing the atoms around this pair, leaving aside any in which it goes back. Also relaxed: Sr2–Y (4.41 Å), 0.01 eV higher; Sr1–Y (4.65 Å), 0.03 eV higher; Sr1–Y (4.98 Å), 0.11 eV higher; Ga–Te5 (4.74 Å) from a pushed guess, 3.70 eV higher; Ga–Te5 (5.06 Å) from a pushed guess, 3.74 eV higher; Ga–Te4 (6.35 Å), 3.82 eV higher; Ga–Te5 (5.06 Å) from its first guess, 3.84 eV higher; Ga–Te5 (4.74 Å) from its first guess, 3.95 eV higher; Ga–Te3 (5.12 Å), 4.23 eV higher; Sr1–Te3 (3.56 Å), 4.33 eV higher; Ga–Te4 (6.04 Å) from a pushed guess, 4.51 eV higher; Ga–Te4 (6.07 Å), 5.15 eV higher. Sr1–Te4 (3.30 Å), Sr2–Te4 (3.32 Å), Ga–Te5 (2.57 Å), Ga–Te3 (2.68 Å), Ga–Te4 (4.18 Å), Te4–Y (3.00 Å), Te2–Y (3.02 Å) and Te2–Y (5.08 Å) don't count, since on relaxing one of the two atoms goes back to its own site. Further pairs were relaxed only with that potential, which puts Ga–Y (3.84 Å), Ga–Sr2 (4.50 Å), Ga–Sr1 (4.21 Å) and 20 more higher, though it can misrank them, but can't rule out Sr2–Te4 (7.00 Å) and Sr1–Te4 (6.99 Å)."]}, "run_times": {"this_property": ["The learned potential PET-OMat, relaxations of a supercell with an antisite pair, 2 runs (90 atoms): 1.9 min (29 defect positions) and 1.9 min (15 defect positions) on 16 vCPUs (AMD EPYC).", "r²SCAN+rVV10 relaxation in a fixed cell, 25 runs (90 atoms, 4 k-points): from 35 s (4 steps) to 15 min (51 steps) on 16 vCPUs, summing to 1.8 h.", "r²SCAN+rVV10 single point, 54 runs: from 29 s (18 atoms, 135 k-points) to 7.2 min (90 atoms, 3×3×3 k-mesh) on 16 vCPUs, summing to 1.9 h.", "Together these used 60 vCPU-hours.", "Its runs, timed or not, include those on the perfect crystal."]}}